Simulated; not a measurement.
{"formula": "KI", "space_group": "Fm-3m", "property": "the optical frequencies, with the atoms that move in each", "method": {"name": "lattice dynamics at Γ, starting from the crystal as relaxed in revPBE+D3", "program": "our DFT code", "run_in": "revPBE+D3", "as_run": ["Our DFT code calculated the vibrations at Γ by perturbation theory in revPBE+D3, for the relaxed crystal."], "in_general": "The harmonic frequencies at the zone centre of the primitive cell are calculated in the ground state's own method and magnetic order, for a metal or an insulator. They leave out the longitudinal shift, anharmonicity and the rest of the zone, so they can't show that a crystal is stable. Against 15 or more crystals' measurements, r²SCAN's and HSE06's highest frequency was typically 2 or 3% off, more if soft. Our DFT code gives the force constants, or VASP the forces on displaced atoms, from which our own scripts take them. The scripts impose the crystal's symmetry and the acoustic sum rule, and find the modes."}, "notes": ["Our DFT code calculated the vibrations at Γ by perturbation theory in revPBE+D3, for the relaxed crystal."], "structure": {"cell": {"a": 7.038}, "sites": [["K", "4a", 0, 0, 0], ["I", "4b", 0.5, 0.5, 0.5]], "relaxed_in": "revPBE+D3", "starting_structure": "a measured one from the Crystallography Open Database"}, "values": {"lowest_optical_vibration_at_Γ_in_cm⁻¹": 105, "highest_vibration_at_Γ_without_the_longitudinal_shift_in_cm⁻¹": 105}, "notes_on_the_results": {"notes": ["Optical vibrations at Γ in cm⁻¹: 105 (×3). Its kinetic energy is 76% K and 24% I. In a polar crystal these are the transverse frequencies.", "Each element's frequency in cm⁻¹, if one of its atoms moved in every primitive cell, all in step, with the other atoms held, as a root mean square over sites and directions: K 92 and I 51. The root mean square of all the frequencies at Γ, with the three acoustic ones as zero, is 74 cm⁻¹."]}, "run_times": {"this_calculation": ["Our DFT code, revPBE+D3 DFPT Γ-point phonons with their ground state (2 atoms, 5×5×5 k-mesh): 3 s on 4 vCPUs (Intel Xeon)."]}}